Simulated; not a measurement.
{"formula": "Pt2SbS6", "space_group": "C2/m", "property": "Bader charges", "method": {"name": "r²SCAN+rVV10, with Bader's analysis of the density", "program": "our DFT code", "known_error": "In our tests on over 100 crystals, our DFT code's and VASP's mean charges of an element differed by 0.01 e in the median, and by about 0.3 e at most, in perchlorates, where our DFT code's match a calculation with all the electrons."}, "notes": ["Sites are numbered by element in the order of the structure's list, and are given only where an element's atoms differ by 0.05 e or more.", "A Bader charge is not an oxidation state: in a salt it's usually smaller, and in an alloy it also counts how the atoms share the space.", "Our own script averages the atoms' charges, and gives any maximum of the density on a bond between two like atoms of a non-metal or metalloid to those atoms.", "Electrons between the atoms, as in an electride, count as an atom's unless the density has a maximum there.", "The values leave out spin–orbit coupling."], "structure": {"cell": {"a": 11.386, "b": 3.563, "c": 10.064, "beta": 113.82}, "sites": [["Pt", "4i", 0.3299, 0, 0.6618], ["Sb", "2a", 0, 0, 0], ["S", "4i", 0.0153, 0, 0.2683], ["S", "4i", 0.3225, 0, 0.4224], ["S", "4i", 0.3174, 0, 0.8939]], "relaxed_in": "r²SCAN+rVV10", "starting_structure": "a calculated one from the Alexandria database"}, "values": {"mean_charges_e": {"Pt": 0.53, "Sb": 1.44, "S": -0.42}, "charges_of_unlike_sites_e": {"S1": -0.43, "S2": -0.23, "S3": -0.59}, "mean_basin_volumes_Å3": {"Pt": 15.7, "Sb": 17.2, "S": 23.0}}, "ground_state": {"method": "r²SCAN+rVV10", "program": "our DFT code", "energy_above_hull_meV_per_atom": 50, "magnetic_order": "none"}, "run_times": {"this_property": ["Our DFT code, r²SCAN+rVV10 single point with Bader charges (9 atoms, 540 k-points): 15 s on 16 vCPUs (AMD EPYC)."]}}